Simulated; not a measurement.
{"formula": "SrFeRhGe2", "space_group": "I-4m2", "property": "relaxed structure and formation energy", "method": {"name": "r²SCAN", "program": "dft", "known_error": "On magnetic metals in our tests, it missed measured formation enthalpies by 0.08 eV per atom and volumes by 2% on average. Its competing phases and elements may have used any of our builds. Put on one zero, their energies agreed within 0.13 meV per atom in nine of ten, but about one magnetic run in fifty ended in another state."}, "notes": ["A learned potential took the relaxation's first steps, and DFT finished it. No distortion of lower symmetry was looked for, except any that an order of spins or orbitals brings, so the crystal may be unstable against one.", "The hull is built from a list of measured and predicted phases of these elements, in the same method. Most of those were relaxed by a learned potential and then loosely by DFT, which in a few left the potential's cell as it was.", "In our tests the cohesive energies of 22 transition metals missed by 0.4 eV per atom on average, and a compound carries its elements' errors in proportion.", "The states at the Fermi level are averaged over about 0.1 eV.", "Our list of phases has no other structure of this formula, so none was compared.", "r²SCAN puts the magnetic metals Cr, Fe and Co too low in energy beside many of their compounds, so one that has been made can seem unstable, most of all where that element is among its competing phases. In our tests, the formation energies of CoSb, Co₂P, Zr₂Co, HfCo₂, FeGe, FeSi and Cr₃Si lay about 0.1 to 0.2 eV per atom above measured ones, but those of Pt's alloys with Cr or Fe (CrPt₃, FePt, FePt₃ and Fe₃Pt) lay about as far below.", "r²SCAN can give a metal moments that are too large, or that the real one lacks, and can choose the wrong order."], "caution": "Some of these results are doubtful; see the notes after them.", "values": {"formation_energy_eV_per_atom": -0.527, "energy_above_hull_meV_per_atom": 75, "cohesive_energy_eV_per_atom": 4.46, "band_gap_eV": 0.0, "states_at_fermi_level_per_eV_per_atom": 0.39, "unenhanced_sommerfeld_coefficient_mJ_per_K2_per_mol_of_atoms": 0.92, "density_g_per_cm3": 6.91, "volume_Å3_per_atom": 18.82, "magnetic_order": "antiferromagnetic", "kind_of_order_is_decided_in_this_method": true, "net_moment_μB_per_formula_unit": 0.0, "dimensions_of_bonding": 3, "is_polar": false, "nearest_neighbours_Å": {"Fe–Ge": 2.45, "Rh–Ge": 2.45, "Sr–Ge": 3.26}, "neighbours": {"Sr": "8 Ge at 3.26 Å, 4 Fe at 3.43 Å and 4 Rh at 3.43 Å", "Fe": "4 Ge at 2.45 Å, 4 Rh at 2.93 Å and 4 Sr at 3.43 Å", "Rh": "4 Ge at 2.45 Å, 4 Fe at 2.93 Å and 4 Sr at 3.43 Å", "Ge": "2 Fe at 2.45 Å, 2 Rh at 2.45 Å, 1 Ge at 2.86 Å and 4 Sr at 3.26 Å"}, "lowest_mixture_of_other_formulas": [{"formula": "SrRh2Ge2", "space_group": "I4/mmm", "share_of_atoms": 0.5, "formation_energy_eV_per_atom": -0.85, "structure_is_from": "the Materials Project"}, {"formula": "SrGe2", "space_group": "P-3m1", "share_of_atoms": 0.233, "formation_energy_eV_per_atom": -0.572, "structure_is_from": "the Materials Project"}, {"formula": "Fe9Ge", "space_group": "C2/m", "share_of_atoms": 0.222, "formation_energy_eV_per_atom": -0.05, "structure_is_by_analogy": true}, {"formula": "SrGe", "space_group": "Cmcm", "share_of_atoms": 0.044, "formation_energy_eV_per_atom": -0.721, "structure_is_from": "the Materials Project"}], "energy_above_that_mixture_meV_per_atom": 75}, "structure": {"cell": {"a": 4.149, "c": 10.931}, "sites": [["Sr", "2a", 0, 0, 0], ["Fe", "2c", 0, 0.5, 0.25], ["Rh", "2d", 0, 0.5, 0.75], ["Ge", "4e", 0, 0, 0.3692]], "relaxed_in": "r²SCAN", "before_relaxation": {"source": "a calculated one from the Alexandria database", "space_group": "I-4m2", "cell": {"a": 4.193, "c": 10.687}, "sites": [["Sr", "2a", 0, 0, 0], ["Fe", "2c", 0, 0.5, 0.25], ["Rh", "2d", 0, 0.5, 0.75], ["Ge", "4e", 0, 0, 0.3633]]}}, "notes_on_the_results": {"notes": ["The formation energy is relative to fcc Sr (ferromagnetic in r²SCAN, unlike the real metal; the moments lower that metal by about 8 meV per Sr atom), ferromagnetic bcc Fe, fcc Rh and diamond Ge.", "In its magnetic order, a distortion strains the crystal by up to 0.8% and shifts atoms by up to 0.02 Å, which is averaged out in the structure that is given."]}, "run_times": {"relaxation_and_ground_state": ["The learned potential PET-OMat, first guess at the structure, which DFT may not use (5 atoms): 7 s on 4 vCPUs (Intel Xeon).", "r²SCAN single point, 7 runs: from 8 s (5 atoms, 512 k-points, light settings) to 29 s (5 atoms, 864 k-points, spin-polarised) on 4 vCPUs (AMD EPYC), summing to 2.2 min.", "r²SCAN single point, 3 runs (10 atoms, spin-polarised): from 18 s (288 k-points, light settings) to 33 s (480 k-points) on 16 vCPUs (AMD EPYC), summing to 74 s.", "r²SCAN relaxation (5 atoms, 400 k-points, spin-polarised, 6 steps): 30 s on 4 vCPUs (AMD EPYC).", "r²SCAN relaxation (10 atoms, 240 k-points, spin-polarised, 5 steps): 31 s on 16 vCPUs (AMD EPYC).", "r²SCAN single point with band energies (10 atoms, 480 k-points, bands at 314 k-points, spin-polarised): 66 s on 16 vCPUs (AMD EPYC).", "Together these used 57 vCPU-minutes."]}}